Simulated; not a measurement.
{"formula": "ScCoNiGa", "space_group": "F-43m", "property": "plasma frequency and Fermi velocity", "method": {"name": "r²SCAN", "program": "The DFT code and BoltzTraP2 26.3.1", "known_error": "In our tests on 28 metals, its plasma frequencies missed the measured ones by 13% in the median and were mostly too high, most of all in the magnets Fe and FeSn, at 1.7 and 2.6 times the measured."}, "notes": ["BoltzTraP2 interpolated the bands from 189 irreducible k-points. The sums over the Fermi surface are at 300 K, without spin–orbit coupling, averaged over magnetic domains. The plasma frequency is Drude's, unscreened. All electrons are taken to have one mean free path λ, which isn't calculated. Correlations that make electrons heavier are left out.", "These are the figures of the magnetic order that is given, and can change much with that order.", "The remaining notes are on the crystal's structure and ground state.", "r²SCAN puts the magnetic metals Cr, Fe and Co too low in energy beside many of their compounds, so one that has been made can seem unstable, most of all where that element is among its competing phases.", "r²SCAN can give a metal moments that are too large, or that the real one lacks, and can choose the wrong order."], "caution": "The crystal's structure or ground state is in some doubt; see the notes after the results.", "values": {"plasma_frequency_eV": 3.94, "rms_fermi_velocity_1e5_m_per_s": 4.8, "resistivity_times_mean_free_path_1e-16_ohm_m2": 15.7}, "structure": {"cell": {"a": 6}, "sites": [["Sc", "4a", 0, 0, 0], ["Co", "4c", 0.25, 0.25, 0.25], ["Ni", "4d", 0.75, 0.75, 0.75], ["Ga", "4b", 0.5, 0.5, 0.5]], "relaxed_in": "r²SCAN", "starting_structure": "a calculated one from the Open Quantum Materials Database"}, "ground_state": {"method": "r²SCAN", "program": "dft", "energy_above_hull_meV_per_atom": 22, "magnetic_order": "antiferromagnetic"}, "notes_on_the_results": {"notes": ["On their own k-mesh, these sums have 0.35 states per eV and atom at the Fermi level.", "The remaining notes are on the crystal's structure and ground state.", "In its magnetic order, a distortion strains the crystal by up to 0.3%, which is averaged out in the structure that is given."]}, "run_times": {"this_property": ["r²SCAN single point with band energies, 3 runs (8 atoms, 2,048 k-points, spin-polarised): from 28 s (bands at 75 k-points) to 54 s (bands at 320 k-points) on 16 vCPUs (AMD EPYC), summing to 1.9 min.", "BoltzTraP2, band interpolation and Boltzmann transport, 2 runs (8 atoms, 10 bands): 6 s (75 irreducible k-points) and 6 s (189 irreducible k-points) on 4 vCPUs (Intel Xeon).", "Together these used 32 vCPU-minutes."]}}